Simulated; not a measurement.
{"formula": "MnPd6Sb2", "space_group": "C2/m", "property": "magnetic ground state among collinear orders", "method": {"name": "r²SCAN", "program": "dft", "known_error": "On metals of V to Ni other than oxides and halides in our tests, it told rightly whether a magnet has a net moment or is an antiferromagnet in 82 of 96, made strong magnets' net moments 14% too large on average, and gave moments to 13 of 22 that have no magnetic order. Its competing phases and elements may have used any of our builds. Put on one zero, their energies agreed within 0.13 meV per atom in nine of ten, but about one magnetic run in fifty ended in another state."}, "notes": ["The moments are spins alone, and a site's is that within a sphere whose radius is about 0.4 of its atom's shortest bond.", "A label such as Pd1 counts that element's sites, in the structure's order.", "The values with spin–orbit coupling rest on a further run, with no atom moved and the spins started along c. All the others leave it out.", "Plain r²SCAN's moments in the antiferromagnetic metals that we tested were about right where the measured ones are large, but 1 to 2 μB too high where those are about 2 μB or less. Plain r²SCAN also gives moments, small or large, to many metals that have no magnetic order."], "caution": "Some of these results are doubtful; see the notes after them.", "values": {"magnetic_order": "antiferromagnetic", "kind_of_order_is_decided_in_this_method": true, "net_moment_μB_per_formula_unit": 0.0, "site_moments_μB": {"Mn": [4.16, -4.16], "Pd1": [0.06, -0.06], "Pd3": [0.1, -0.1]}, "with_spin_orbit": {"sizes_of_spin_moments_μB": {"Mn": 4.16}}, "without_it_on_the_same_k_points": {"sizes_of_spin_moments_μB": {"Mn": 4.16}}, "list_of_orders": [{"order": "the ground state's order (spins opposed in none of the Mn–Mn pairs at 4.23 Å, none at 4.85 Å and all at 8.28 Å)", "energy_meV_per_magnetic_atom": -14.0}, {"order": "spins opposed in all of the Mn–Mn pairs at 4.23 Å, half at 4.85 Å and all at 8.28 Å", "energy_meV_per_magnetic_atom": -1.5}, {"order": "spins opposed in none of the Mn–Mn pairs at 4.23 Å, all at 4.85 Å and all at 8.28 Å", "energy_meV_per_magnetic_atom": -0.8}, {"order": "parallel spins", "energy_meV_per_magnetic_atom": 0}]}, "structure": {"cell": {"a": 8.728, "b": 4.213, "c": 8.283, "beta": 105.48}, "sites": [["Mn", "2a", 0, 0, 0], ["Pd", "4i", -0.0029, 0, 0.6802], ["Pd", "4i", 0.3367, 0, 0.4351], ["Pd", "4i", 0.3499, 0, 0.0876], ["Sb", "4i", 0.3155, 0, 0.7522]], "relaxed_in": "r²SCAN", "starting_structure": "a calculated one from the Alexandria database"}, "ground_state": {"method": "r²SCAN", "program": "dft", "energy_above_hull_meV_per_atom": 46}, "notes_on_the_results": {"notes": ["By their coarse meshes of k-points, the list's energies can be several meV off.", "Spins are parallel out to 7.68 Å, and opposed in all of the Mn–Mn pairs at 8.28 Å and in none at 8.43 Å. The spins form alternating (001) layers, 8.0 Å apart.", "This is the lowest state found from six collinear starts. The list's distances and energies, per Mn, are from rougher runs with fewer k-points, on the structure relaxed from parallel spins. With the two compared states relaxed and with the full k-points, this state lies 13.9 meV per Mn below parallel spins. The list leaves out further states, from +3.1 up."]}}